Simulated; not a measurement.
{"formula": "Ba2MgRuO6", "space_group": "Fm-3m", "property": "orbital make-up of the electronic states", "method": {"name": "r²SCAN, with Löwdin's projections of the states", "program": "our DFT code", "known_error": "In our tests on 61 crystals, our DFT code and VASP agreed within 0.05 eV on a centre and 1 point on a share nine times in ten, but another choice of orbitals often changes a share by 10 to 60% of itself, and typically moves a centre by 0.1 eV, or by 0.3 for an early metal's d and 0.7 for a metal's p."}, "notes": ["Our DFT code projects the states on free atoms' orbitals, made orthogonal by Löwdin's method, and our own script averages over energy, so counts and shares are approximate.", "A shell's centre is the mean energy of the middle 80% of its filled states, over all its element's atoms, and its marks are the means around their 10% and 90% points. Its count includes its share of the bonds, so a formally empty shell has one too.", "What a shell has below the lowest energy that is counted, as in the 2s bands of N, O and F, is left out, so its count can be short.", "Energies are from the Fermi level, and states are counted down to −12 eV, or −17 for Ba 5p. A shell may have gaps between its marks, so its centre is a mean and needn't be a level. Weight in a distant band can pull a mark far out, and the centre too.", "Densities of states are of both spins, and are converged to about 5%, except beside narrow peaks and in dips. Those at the Fermi level are averaged over about 0.1 eV, so beside a steep edge they take in its tail.", "The rest of the states lies in shells that aren't named, such as most elements' outer s, or in no orbital, as between the atoms. Most metals' empty p shells aren't projected on, so their neighbours' counts and shares take in part of that weight.", "The empty d shell of Ba is projected on for the shares, and not for the counts.", "The d shell of Ba is wide enough to take in part of the neighbours' states, so its weight at the Fermi level can be too high.", "These states are calculated without spin–orbit coupling, which would split Ba 5p.", "The remaining notes are on the crystal's structure and ground state.", "Without a U, r²SCAN can turn an insulating oxide or halide with moments into a metal.", "r²SCAN can give a metal moments that are too large, or that the real one lacks, and can choose the wrong order."], "caution": "The crystal's structure or ground state is in some doubt; see the notes after the results.", "structure": {"cell": {"a": 8.055}, "sites": [["Ba", "8c", 0.25, 0.25, 0.25], ["Mg", "4a", 0, 0, 0], ["Ru", "4b", 0.5, 0.5, 0.5], ["O", "24e", 0.2607, 0, 0]], "relaxed_in": "r²SCAN", "starting_structure": "a calculated one from the Alexandria database"}, "values": {"filled_shells": {"Ba 5p": {"electrons_per_atom": 5.9, "centre_eV": -10.82, "lower_mark_eV": -11.2, "upper_mark_eV": -9.3}, "Ru 4d": {"electrons_per_atom": 5.5, "centre_eV": -4.85, "lower_mark_eV": -6.1, "upper_mark_eV": -0.9}, "O 2p": {"electrons_per_atom": 5.1, "centre_eV": -2.64, "lower_mark_eV": -5.5, "upper_mark_eV": -1.0}}, "states_at_the_fermi_level_per_eV_per_atom": 0.56, "mean_states_per_eV_per_atom_in_ranges_from_the_fermi_level": {"−1.5 to 0 eV": 0.59, "−0.3 to 0 eV": 0.45, "0 to 0.3 eV": 0.33, "0 to 1.5 eV": 0.27}, "shares_at_the_fermi_level_percent": {"O 2p": 57, "Ru 4d": 36, "Ba 5d": 3, "the rest": 3}, "states_at_the_fermi_level_per_eV_per_atom_of_its_element": {"Ba 5d": 0.098, "Ru 4d": 2.03, "O 2p": 0.53}}, "ground_state": {"method": "r²SCAN", "program": "our DFT code", "energy_above_hull_meV_per_atom": 0, "magnetic_order": "ferromagnetic"}, "notes_on_the_results": {"notes": ["Within 1.5 eV of the Fermi level the density of states, per eV and atom and averaged over about 0.1 eV, is highest (1.29) at the lower end of that range. Unaveraged, it is under 0.002, as in a gap or a very light band, from about +0.23 to +0.48 eV.", "The remaining notes are on the crystal's structure and ground state.", "The Ru ions lie on a symmetry axis and, by a rough count from the net moment, may have their d level partly filled. Uniform strains that split it led to no clearly lower state, but no run started from a Jahn–Teller distortion that alternates from ion to ion. So r²SCAN could have missed a gap that needs such a distortion, or an order of the orbitals or charges.", "The ground state leaves out spin–orbit coupling, which is strong on Ru, and can change or remove the moments, and with them the order and any gap."]}, "run_times": {"this_property": ["Our DFT code, r²SCAN single point with density of states, 2 runs (10 atoms, 8×8×8 k-mesh, 14×14×14 k-mesh for the density of states, spin-polarised): 15 to 16 s each on 16 vCPUs (AMD EPYC).", "Of these, the runs added for the analysis of the shells (methods run: r²SCAN) used 4.0 vCPU-minutes.", "Of these, the runs added for the analysis of the Fermi level (methods run: r²SCAN) used 4.3 vCPU-minutes.", "A calculation may also rest on runs that weren't added for it."]}}